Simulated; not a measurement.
{"formula": "ZrCrSi2", "space_group": "Immm", "property": "magnetic ground state among collinear orders", "method": {"name": "r²SCAN", "program": "dft", "known_error": "On metals of V to Ni other than oxides and halides in our tests, it told rightly whether a magnet has a net moment or is an antiferromagnet in 82 of 96, made strong magnets' net moments 14% too large on average, and gave moments to 13 of 22 that have no magnetic order. Its competing phases and elements may have used any of our builds. Put on one zero, their energies agreed within 0.13 meV per atom in nine of ten, but about one magnetic run in fifty ended in another state."}, "notes": ["The moments are spins alone, and a site's is that within a sphere whose radius is about 0.4 of its atom's shortest bond.", "A label such as Cr2 counts that element's sites, in the structure's order.", "r²SCAN puts the magnetic metals Cr, Fe and Co too low in energy beside many of their compounds, so one that has been made can seem unstable, most of all where that element is among its competing phases.", "Plain r²SCAN's moments in the antiferromagnetic metals that we tested were about right where the measured ones are large, but 1 to 2 μB too high where those are about 2 μB or less. Plain r²SCAN also gives moments, small or large, to many metals that have no magnetic order."], "caution": "Some of these results are doubtful; see the notes after them.", "structure": {"cell": {"a": 5.133, "b": 8.001, "c": 17.558}, "sites": [["Zr", "4i", 0, 0, 0.1405], ["Zr", "8l", 0, 0.2564, 0.4076], ["Cr", "4g", 0, 0.2505, 0], ["Cr", "8k", 0.25, 0.25, 0.25], ["Si", "4e", 0.254, 0, 0], ["Si", "4f", 0.2548, 0.5, 0], ["Si", "4i", 0, 0, 0.3004], ["Si", "4j", 0.5, 0, 0.2047], ["Si", "8l", 0, 0.3517, 0.1344]], "relaxed_in": "r²SCAN", "starting_structure": "a guess, made by putting other elements into another crystal's structure, and relaxing or resizing it with learned potentials"}, "values": {"magnetic_order": "antiferromagnetic", "kind_of_order_is_decided_in_this_method": true, "net_moment_μB_per_formula_unit": 0.0, "site_moments_μB": {"Cr2": [2.07, -2.07]}, "list_of_orders": [{"order": "the ground state's order (spins opposed in all of the Cr2–Cr2 pairs at 2.57 Å and none at 4.00 Å)", "energy_meV_per_magnetic_atom": -207}, {"order": "spins opposed in all of the Cr2–Cr2 pairs at 2.57 Å and all at 4.00 Å", "energy_meV_per_magnetic_atom": -71}, {"order": "another order (0.7 μB on only 2/3 of the Cr)", "energy_meV_per_magnetic_atom": -29}, {"order": "parallel spins (0.6 μB on only 2/3 of the Cr)", "energy_meV_per_magnetic_atom": -24}, {"order": "parallel spins", "energy_meV_per_magnetic_atom": 0}]}, "ground_state": {"method": "r²SCAN", "program": "dft", "energy_above_hull_meV_per_atom": 37}, "notes_on_the_results": {"notes": ["By their coarse meshes of k-points, the list's energies can be several meV off.", "Spins are opposed in all of the Cr2–Cr2 pairs at 2.57 Å. The spins form alternating (101) layers, 2.5 Å apart.", "This is the lowest state found from 29 collinear starts. The list's distances and energies, per magnetic atom, are from rougher runs with fewer k-points, on one structure close to the final one. With the two compared states relaxed and with the full k-points, this state lies 141 meV per magnetic atom below parallel spins. The list leaves out further states, from −193 up. The atoms that count as magnetic here are 2/3 of the Cr."]}}